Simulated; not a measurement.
{"formula": "FeInF6", "space_group": "R-3", "property": "Bader charges", "method": {"name": "r²SCAN+U (U = 2.5 eV on Fe), with Bader's analysis of the density", "program": "our DFT code", "known_error": "In our tests on over 100 crystals, our DFT code's and VASP's mean charges of an element differed by 0.01 e in the median, and by about 0.3 e at most, in perchlorates, where our DFT code's match a calculation with all the electrons."}, "notes": ["A Bader charge is not an oxidation state: in a salt it's usually smaller, and in an alloy it also counts how the atoms share the space.", "Our own script averages the atoms' charges, and gives any maximum of the density on a bond between two like atoms of a non-metal or metalloid to those atoms.", "The remaining notes are on the crystal's structure and ground state.", "In our tests on five chlorides and bromides, the gap in r²SCAN with a U was up to 1.5 eV too narrow. We have tested no fluoride, whose gap may be several eV too narrow.", "r²SCAN+U can choose the wrong magnetic order, or give one to a crystal that really has none."], "structure": {"cell": {"a": 5.188, "c": 14.01}, "sites": [["Fe", "3a", 0, 0, 0], ["In", "3b", 0, 0, 0.5], ["F", "18f", 0.0138, 0.3813, 0.747]], "relaxed_in": "r²SCAN+U (U = 2.5 eV on Fe)", "starting_structure": "a calculated one, made by putting other elements into a structure from the Materials Project or the Crystallography Open Database and relaxing it with the learned potential PET-OMat"}, "values": {"mean_charges_e": {"Fe": 2.19, "In": 2.25, "F": -0.74}, "mean_basin_volumes_Å3": {"Fe": 7.2, "In": 11.1, "F": 15.1}}, "ground_state": {"method": "r²SCAN+U", "program": "our DFT code", "energy_above_hull_meV_per_atom": 7, "magnetic_order": "antiferromagnetic"}, "run_times": {"this_property": ["Our DFT code, r²SCAN+U single point with Bader charges (16 atoms, 216 k-points, spin-polarised): 54 s on 16 vCPUs (AMD EPYC)."]}}